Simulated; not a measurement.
{"conductor": "TiSi2 (C54)", "space_group": "Fddd", "boundary": "(113) twin boundary", "disorientation_deg": 69, "guest": "Ta in place of Si", "series": ["The resistance that guests add to the (113) twin boundary of TiSi2 (C54)", "The resistance that Ta adds to conductors' grain boundaries"], "method": "Landauer transmission at zero bias between two semi-infinite perfect crystals, from plane-wave PAW DFT in our DFT code, in r²SCAN, PBEsol and LAK (the meta-GGA of Lebeda, Aschebrock and Kümmel), all on one structure. The junction's potential comes from a slab of 128 atoms, with about 15 Å or more of each crystal, k-points that span 38 Å or more, a Gaussian smearing of 0.1 eV and no search for lower electronic states. Each crystal's potential comes from a bulk run of its own. The plane waves fade out smoothly around 360 eV in r²SCAN, 330 eV in PBEsol and 570 eV in LAK. The conductance per area, G, is averaged over the electrons' energies at 300 K, with the atoms at rest, and is summed over 823 inequivalent k-points in r²SCAN, which the program refined. With G₁ and G₂ the perfect crystals' ballistic conductances, the specific resistance is 1/G − (1/G₁ + 1/G₂)/2, a formula that takes the arriving electrons' directions to be randomised. 1 fΩ m² is 10⁻¹⁵ Ω m². Those sizes and methods are of the cell with 2.79 guests per nm². The clean boundary has the same cutoffs, in its own repeat.", "structure_found_by": "The clean boundary is flat, ordered and at 0 K. 7,218 trials on interatomic potentials, ranked by the learned potential PET-MAD, proposed its forms, at the crystal's own composition. r²SCAN relaxed the best in a periodic bicrystal, whose boundaries are about 14 Å apart, and this is the lowest that ended soundly, or the simplest that ties with it. It was then set between two perfect crystals at r²SCAN's lattice, which were held at the offset of that bicrystal's grains, and r²SCAN relaxed the 20 Å between them again, in a slab with about 7 Å or more of each. At 1.4 guests per nm², a learned potential proposed the guest's sites, r²SCAN relaxed 7 of them, and the lowest sound one was taken. Each denser cell starts from that site in a smaller repeat, with no new search, so it needn't be the lowest form at its coverage, and whether it would form wasn't calculated. Every cell was relaxed as a bicrystal with guests at one of its two boundaries, whose grains could part and slide, and then between perfect crystals as the clean one was. The guests are an ordered array, and not a random one. The dilute guest had no moment over 0.1 μB, so no cell has spin.", "tests": "On 15 ordered grain boundaries in 11 conductors, 25 Å of each crystal in the slab changed the resistance by at most 0.5%. Relaxing a region about 10 Å thicker around each of those boundaries changed its resistance by at most 2%. As a second code, SIESTA with TBtrans repeated 200 of our smaller ordered boundaries in PBEsol, on the same structures and by the same formula. Of those, 95 had a guest, and 183 were drawn at random. It gave no result on 2 more. Our DFT code's whole resistance differed from SIESTA's by a median 1.3%, and by at most 20%. In seven null tests, in which the guest was the host's own atom in a shaken supercell, the resistance came within 1.5% of the clean boundary's, and our margin for a real change is twice that. Without the refined run, what the guests add in the main method moved by a median 0.2% of the clean boundary's resistance, and by at most 3%, in 51 cells of 19 cases. A null test at copper's coherent twin was then 3.6% off, so without that run the margin is 7% at a boundary that reflects under a tenth.", "lab_check": "We found no usable measurement of what a known amount of an impurity adds to a boundary's resistance. On elemental metals' clean boundaries this method missed its lab check, as in earlier studies, since real polycrystals resisted up to several times as much.", "the_dilute_site": {"about": "In r²SCAN, PBEsol and RPBE, on r²SCAN's structures, scaled to each method's lattice, at a fixed length and at 0 K. A negative energy favours the boundary over the guest's lowest such site in the bulk. In 20 tests, twice the area moved such an energy by about 0.04 eV on average (3 to 6% of the mean size), and by 0.2 eV at most. The lab check above isn't of these energies.", "sort": "in place of Si", "distance_from_the_boundary's_plane_A": 0.74, "segregation_energy_eV": {"r²SCAN": -2.02, "PBEsol": -1.97, "RPBE": -1.85}}, "by_coverage": [{"guests_per_nm2": 1.4, "guests'_spacing_along_their_rows_and_between_those_A": [8.3, 8.6], "doubts": ["Some of these results are doubtful; see the notes after them."], "results": {"r²SCAN": {"specific_resistance_fOhm_m2": 1.73, "conductance_per_fOhm_m2": 0.2944, "perfect_crystal's_ballistic_conductance_per_fOhm_m2": 0.601, "percent_of_channels_reflected": 51.0, "program's_estimate_of_the_k_sum's_error_in_the_conductance_percent": 0.7}, "PBEsol": {"specific_resistance_fOhm_m2": 1.72, "conductance_per_fOhm_m2": 0.2952, "perfect_crystal's_ballistic_conductance_per_fOhm_m2": 0.601, "percent_of_channels_reflected": 50.8, "program's_estimate_of_the_k_sum's_error_in_the_conductance_percent": 0.7}, "LAK": {"specific_resistance_fOhm_m2": 1.71, "conductance_per_fOhm_m2": 0.297, "perfect_crystal's_ballistic_conductance_per_fOhm_m2": 0.605, "percent_of_channels_reflected": 50.9, "program's_estimate_of_the_k_sum's_error_in_the_conductance_percent": 0.7}}, "clean_boundary's_specific_resistance_fOhm_m2": {"r²SCAN": 1.67, "PBEsol": 1.66, "LAK": 1.66}, "added_resistance_fOhm_m2": {"r²SCAN": 0.06, "PBEsol": 0.06, "LAK": 0.05}, "added_as_percent_of_the_clean": {"r²SCAN": 4, "PBEsol": 4, "LAK": 3}, "agreement": "All 3 methods with a value have it raise the resistance, by 3% to 4%.", "in_r²SCAN": {"guest's_neighbours_within_1.25_times_its_shortest_bonds_A": {"Si": [2.65, 2.66, 2.72, 2.75, 2.75, 2.83, 2.86, 2.98], "Ti": [2.79, 2.87, 2.87, 3.05, 3.09]}, "widening_over_the_clean_boundary_A": 0.07, "grains'_slide_from_the_start_A": 0.06, "largest_change_in_a_distance_under_3.5_A_from_the_start_A": 0.05, "guest's_Bader_charge_e": 0.68}, "notes_on_the_results": {"doubts": ["In r²SCAN and PBEsol and LAK this cell or the clean one lacks the second, refined self-consistent run, so their difference is less sure."]}}, {"guests_per_nm2": 2.79, "guests'_spacing_along_their_rows_and_between_those_A": [4.8, 7.5], "doubts": ["Some of these results are doubtful; see the notes after them."], "results": {"r²SCAN": {"specific_resistance_fOhm_m2": 1.79, "conductance_per_fOhm_m2": 0.289, "perfect_crystal's_ballistic_conductance_per_fOhm_m2": 0.6, "percent_of_channels_reflected": 51.8, "program's_estimate_of_the_k_sum's_error_in_the_conductance_percent": 0.7}, "PBEsol": {"specific_resistance_fOhm_m2": 1.79, "conductance_per_fOhm_m2": 0.2889, "perfect_crystal's_ballistic_conductance_per_fOhm_m2": 0.599, "percent_of_channels_reflected": 51.8, "program's_estimate_of_the_k_sum's_error_in_the_conductance_percent": 0.7}, "LAK": {"specific_resistance_fOhm_m2": 1.77, "conductance_per_fOhm_m2": 0.292, "perfect_crystal's_ballistic_conductance_per_fOhm_m2": 0.604, "percent_of_channels_reflected": 51.6, "program's_estimate_of_the_k_sum's_error_in_the_conductance_percent": 0.7}}, "clean_boundary's_specific_resistance_fOhm_m2": {"r²SCAN": 1.67, "PBEsol": 1.66, "LAK": 1.66}, "added_resistance_fOhm_m2": {"r²SCAN": 0.12, "PBEsol": 0.14, "LAK": 0.11}, "added_as_percent_of_the_clean": {"r²SCAN": 7, "PBEsol": 8, "LAK": 6}, "agreement": "All 3 methods with a value have it raise the resistance, by 6% to 8%.", "in_r²SCAN": {"guest's_neighbours_within_1.25_times_its_shortest_bonds_A": {"Si": [2.69, 2.7, 2.75, 2.83, 2.86, 2.87, 2.93, 2.99], "Ti": [2.8, 2.82, 2.83, 3.0, 3.15]}, "widening_over_the_clean_boundary_A": 0.15, "grains'_slide_from_the_start_A": 0.17, "largest_change_in_a_distance_under_3.5_A_from_the_start_A": 0.16, "guest's_Bader_charge_e": 0.59}, "notes_on_the_results": {"doubts": ["In r²SCAN and PBEsol and LAK this cell or the clean one lacks the second, refined self-consistent run, so their difference is less sure."]}}], "the_boundary": {"about": "In r²SCAN, for the clean boundary in the periodic bicrystal. A bond joins unlike atoms within 3.47 Å. An atom is disturbed if its neighbours lie, as a root mean square, over a tenth of the shortest bond from their places in either grain.", "lattice_constants_A": [4.779, 8.228, 8.521], "energy_J_m2": 1.369, "excess_volume_A3_per_A2": 0.21, "repeat's_area_A2": 35.8, "the_boundary's_plane_is": "no mirror or glide plane", "disturbed_atoms_per_nm2": 33.5, "net_bonds_missing_per_nm2": 5.6, "shortest_distances_A": {"bicrystal": {"Si–Si": 2.27, "Si–Ti": 2.44, "Ti–Ti": 3.12}, "bulk": {"Si–Si": 2.52, "Si–Ti": 2.55, "Ti–Ti": 3.19}}}, "structure_at_2.79_guests_per_nm2": {"guest's_place_among_the_atoms_between_counted_from_0": 27, "repeat_in_the_plane_A": [[4.7576, 0.0, 0.0], [-1.1574, 7.5218, 0.0]], "lower_crystal": {"fills_the_heights_below_A": 4.013, "vectors_A": [[-4.7576, 0.0, 0.0], [1.1574, -7.5218, 0.0], [-2.3574, 3.4055, 2.3408]], "atoms_A": [["Ti", 4.759, 3.458, 8.987], ["Ti", 5.937, 2.962, 6.061], ["Si", 8.272, 1.912, 2.754], ["Si", 5.96, 3.019, 3.515], ["Si", 8.339, 1.812, 5.271], ["Si", 3.536, 4.111, 6.851]]}, "atoms_between_A": [["Ti", 3.56, 4.167, 4.303], ["Si", 1.137, 0.705, 4.506], ["Si", 1.155, 5.317, 5.094], ["Si", 3.582, 1.809, 5.264], ["Si", 3.606, 6.425, 5.851], ["Ti", 1.181, 2.961, 6.055], ["Ti", 2.362, 0.047, 6.64], ["Si", 3.539, 4.11, 6.853], ["Si", -0.038, 1.201, 7.438], ["Si", 1.226, 5.209, 7.619], ["Si", 2.407, 2.311, 8.184], ["Ti", 3.574, 6.367, 8.39], ["Ti", 0.005, 3.443, 8.999], ["Si", 2.334, 0.006, 9.182], ["Si", 2.365, 4.61, 9.808], ["Si", 0.042, 1.076, 9.971], ["Si", 0.052, 5.731, 10.49], ["Ti", 2.367, 2.254, 10.72], ["Ti", 2.39, 6.836, 11.334], ["Si", -0.031, 3.418, 11.565], ["Si", 1.21, 0.496, 12.241], ["Si", 2.523, 4.462, 12.471], ["Si", 3.671, 1.535, 12.678], ["Ti", 0.075, 5.611, 12.962], ["Ti", 1.192, 2.686, 13.81], ["Si", 2.54, 6.661, 13.872], ["Si", 3.529, 1.579, 14.998], ["Ta", 0.059, 7.479, 15.05], ["Si", 1.19, 4.976, 15.153], ["Ti", 3.561, 4.136, 15.611], ["Si", 1.158, 2.627, 16.393], ["Ti", 2.43, 6.911, 16.465], ["Si", 0.015, 5.804, 17.167], ["Si", 3.516, 1.752, 17.414], ["Si", 2.361, 4.593, 17.868], ["Ti", 1.169, 0.617, 18.127], ["Ti", 0.041, 3.514, 18.663], ["Si", 2.43, 6.941, 18.953], ["Si", 2.389, 2.363, 19.523], ["Si", -0.033, 5.86, 19.675], ["Si", -0.046, 1.252, 20.261], ["Ti", 2.371, 4.714, 20.452], ["Ti", 2.347, 0.106, 21.055], ["Si", 0.013, 3.564, 21.231], ["Si", 3.595, 6.471, 21.844], ["Si", 2.334, 2.463, 22.021], ["Si", 1.153, 5.362, 22.593], ["Ti", -0.026, 1.312, 22.795], ["Ti", 3.555, 4.219, 23.381], ["Si", 2.375, 0.161, 23.594], ["Si", 1.194, 3.071, 24.181], ["Si", 3.527, 6.577, 24.35]], "upper_crystal": {"fills_the_heights_above_A": 24.642, "vectors_A": [[4.7576, 0.0, 0.0], [-1.1574, 7.5218, 0.0], [2.3574, -3.4055, 2.3408]], "atoms_A": [["Ti", -1.207, 4.22, 23.384], ["Ti", -2.385, 4.716, 20.458], ["Si", -4.72, 5.766, 17.152], ["Si", -2.408, 4.659, 17.912], ["Si", -4.787, 5.866, 19.668], ["Si", 0.016, 3.567, 21.248]]}}, "run_times": ["r²SCAN relaxation between two leads, in our DFT code (88 atoms): 13 s on one H200.", "r²SCAN relaxation of a bicrystal and its third vector, in our DFT code, 2 runs (144 atoms): 98 to 223 s each on 32 vCPUs (AMD EPYC, AMD EPYC 9755).", "r²SCAN relaxation between two leads, in our DFT code, 2 runs (88 to 176 atoms): 164 to 400 s each on 32 vCPUs (AMD EPYC, Intel Xeon).", "r²SCAN transmission in our DFT code, 3 runs (128 to 256 atoms): 1,155 to 3,858 s each on 32 vCPUs (AMD EPYC, AMD EPYC 9755, Intel Xeon).", "PBEsol transmission in our DFT code, 3 runs (128 to 256 atoms): 1,454 to 4,263 s each on 32 vCPUs (AMD EPYC 9755, Intel Xeon).", "LAK transmission in our DFT code, 3 runs (128 to 256 atoms): 1,501 to 4,254 s each on 32 vCPUs (AMD EPYC, Intel Xeon).", "r²SCAN relaxation of a bicrystal and its third vector, in our DFT code, 2 runs (72 atoms): 75 to 233 s each on 16 vCPUs (Intel Xeon, Intel Xeon 6975P-C)."]}